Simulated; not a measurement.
{"material": "amorphous SiO₂/largely crystalline HfO₂ with an oxide layer of 75% Zr and 25% Pb", "family": "dipole layers between amorphous silica and largely crystalline hafnia", "design": {"dopant": "Zr", "codopant": "Pb", "share": 25}, "added_cations_1e14_per_cm2": {"Pb": 1.81, "Zr": 5.44}, "method": "Learned potentials made this structure. NEP89 quenched the two films, and PET-MAD relaxed them, and then, with every mass set to 25 u, melted the middle of the stack at 5000 K, held it at 3200 K for 4.5 ps, cooled it to 1400 K in 9 ps and then to 100 K, and relaxed it. r²SCAN at 500 eV (PAW, Γ point, dipole correction) then relaxed it for up to 12 steps, towards 0.12 eV/Å. Atoms tagged 0 stayed where the potentials put them, and those tagged 2 moved as one body. The undoped stacks' and crystalline oxides' values were calculated beforehand in the DFT code, with the same PAW files. A threshold shift is the vacuum step of a blank, which is the same stack with a layer of HfO₂, less this stack's.", "check_against_measurements": "This method missed its check: for six elements, differences between mean shifts were 0.32 V off, where 0.25 was allowed and predicting no change gives 0.44. That supports a large change's direction, and not its size. The other quantities are unchecked. No measured shift was compared for Pb. No measured shift was compared for Zr.", "limits": "There is no silicon channel, gate metal or fixed charge, and the layer was put at the interface by hand. The potentials have no explicit long-range electrostatics. PET-MAD's energies favour large dipoles more than r²SCAN's do, so it probably exaggerates differences between layers. The slab's free faces can set its gap. The melt's height is fixed by an assumed volume for each oxide, which the added thickness mostly repeats.", "note": "This is one small glass. Its step scatters from glass to glass by 0.6 to 1.2 V, depending on the layer, so only the mean of many is a prediction. A state's shares are as the DFT code divides it among the atoms, and another division would give other shares.", "zero_of_the_shifts": "The blank only adds HfO₂ to HfO₂, which should shift nothing, yet its vacuum step lies 0.26 ± 0.05 V from that of the stack with no layer, for an unknown cause. So the zero of these shifts is unsure by about that much, and those from the blank were mostly more negative than the measured ones. This layer's mean shift is negative from the blank and positive from the stack with no layer, so the calculation doesn't show which way it moves a threshold.", "threshold_shift_of_all_cells_V": {"mean": -0.246, "standard_error": 0.059, "cells": 128, "mean_from_the_stack_with_no_layer": 0.019}, "r2SCAN": {"vacuum_step_hafnia_less_silica_eV": -0.997, "slab_gap_eV": 3.929, "highest_filled_state_shares": {"O": 0.95, "Si": 0.0, "Hf": 0.04, "Pb": 0.0, "Zr": 0.0}, "lowest_empty_state_shares": {"O": 0.39, "Si": 0.03, "Hf": 0.05, "Pb": 0.43, "Zr": 0.09}, "threshold_shift_V": -0.504, "largest_force_left_eV_per_angstrom": 0.046, "dopants": {"Pb": {"effective_coordination_number": 2.9, "oxygen_bond_angstrom": 2.328, "share_of_its_oxygens_on_Si": 0.17, "share_of_its_oxygens_on_Hf": 0.83}, "Zr": {"effective_coordination_number": 5.31, "oxygen_bond_angstrom": 2.084, "share_of_its_oxygens_on_Si": 0.41, "share_of_its_oxygens_on_Hf": 0.67}}, "Si_O_Si_bridges": 41, "oxygens_on_one_Si": 14, "O_O_bonds": 0}, "structure_from_the_learned_potentials": {"cell_angstrom": [10.5, 10.5, 29.0], "elements": "O Si O O O O Si O O O Si O O O Si O O Si O Si O Si O O O Si O Si Si O Si Si O O O O Si O O O O O Si O O O O O Si Si Si Si O O O O O O O O Si O O Si Si Si O O Si O Si O O Hf O Hf Hf Hf Hf O Hf O Hf Hf O O Hf O Hf O Hf O Hf O O Hf O O O Hf O Hf O O O O O O O O O O Hf O O O O O O O O O O O Hf Hf Hf O Hf O O Hf O O O O Hf O Hf O Hf O O O O Pb Pb O O O O O O O Zr Zr O Zr O Zr O Zr O O Zr O", "tags": "0101000010011010010001010111010000100011110111101101010110111110100100111122112212211212121122221111122122211221212221111222122111121211122221211111111111111111111111", "positions_angstrom": [[2.121, 7.28, 5.128], [7.076, 9.235, 9.55], [10.264, 1.556, 7.862], [5.925, 6.02, 16.152], [2.691, 8.242, 7.617], [8.355, 8.876, 6.682], [4.831, 10.38, 6.011], [0.05, 10.174, 5.902], [6.224, 1.496, 11.702], [6.27, 8.581, 8.25], [0.687, 0.964, 6.639], [2.374, 9.288, 11.554], [1.465, 2.422, 9.709], [10.127, 7.461, 5.499], [1.34, 8.107, 11.295], [0.096, 8.623, 7.914], [5.405, 4.219, 6.277], [5.048, 5.157, 10.049], [1.073, 3.748, 7.467], [0.381, 2.865, 8.622], [3.674, 9.359, 5.433], [9.293, 3.885, 10.905], [3.021, 3.514, 5.604], [8.726, 9.059, 9.582], [0.8, 4.905, 5.144], [5.431, 2.872, 12.014], [6.17, 3.92, 12.979], [4.959, 1.923, 14.556], [0.868, 6.426, 5.711], [4.921, 3.608, 10.637], [1.425, 3.586, 5.892], [3.498, 0.993, 8.234], [4.831, 1.484, 5.537], [4.603, 10.494, 7.604], [6.952, 0.382, 9.573], [6.742, 6.724, 6.52], [9.913, 8.779, 6.452], [4.023, 2.496, 7.836], [3.21, 0.684, 9.824], [2.298, 4.237, 11.893], [8.728, 0.342, 11.488], [8.891, 5.37, 11.369], [6.857, 8.356, 6.764], [3.705, 5.942, 10.569], [1.748, 6.848, 12.297], [9.906, 3.89, 9.397], [6.313, 5.773, 10.775], [1.055, 6.288, 7.33], [2.887, 5.71, 11.936], [10.264, 6.988, 16.53], [1.317, 7.613, 8.22], [9.681, 9.782, 10.689], [0.813, 2.128, 5.489], [10.269, 8.545, 11.611], [2.126, 0.716, 7.381], [1.8, 1.628, 12.102], [1.407, 3.546, 14.187], [6.137, 9.443, 5.768], [8.092, 2.782, 10.671], [1.383, 7.431, 9.814], [1.763, 1.068, 10.557], [10.313, 3.302, 12.034], [3.847, 6.028, 13.25], [5.452, 5.758, 6.891], [7.551, 1.267, 10.822], [3.242, 7.932, 6.099], [4.287, 6.706, 6.284], [6.661, 8.509, 10.946], [4.372, 2.923, 6.293], [5.309, 5.519, 8.497], [1.32, 3.144, 12.617], [0.084, 5.583, 17.409], [5.082, 10.281, 17.607], [2.749, 7.164, 14.757], [2.521, 3.298, 21.851], [4.271, 4.712, 22.337], [9.534, 5.467, 19.341], [9.52, 2.046, 19.902], [4.271, 9.959, 22.351], [6.025, 5.824, 22.057], [5.94, 9.237, 19.289], [9.52, 3.294, 21.855], [0.771, 4.709, 22.337], [2.045, 7.855, 19.863], [7.581, 9.327, 17.862], [2.521, 0.572, 22.055], [9.375, 8.847, 19.211], [4.27, 8.585, 23.822], [0.22, 0.71, 16.806], [7.767, 3.337, 23.81], [3.209, 9.781, 16.467], [7.561, 1.972, 20.011], [9.522, 2.043, 23.439], [2.52, 8.546, 21.867], [4.267, 3.34, 23.808], [0.772, 9.958, 22.351], [3.472, 7.699, 16.53], [3.339, 5.378, 15.666], [0.764, 4.689, 20.233], [2.522, 3.79, 19.704], [2.864, 6.225, 19.026], [7.773, 4.71, 22.341], [0.77, 6.144, 23.868], [7.688, 4.758, 20.191], [4.272, 0.901, 23.867], [6.018, 3.3, 21.853], [6.018, 8.547, 21.867], [2.739, 3.823, 17.613], [3.932, 1.13, 15.549], [0.772, 0.9, 23.869], [0.774, 3.338, 23.808], [5.054, 3.337, 15.372], [2.521, 7.291, 23.446], [5.353, 4.187, 18.032], [7.776, 6.144, 23.871], [9.521, 0.567, 22.06], [6.023, 0.572, 22.057], [9.327, 3.506, 18.594], [8.426, 7.02, 18.657], [6.453, 1.954, 17.398], [0.931, 9.748, 20.272], [9.522, 5.822, 22.053], [9.519, 8.543, 21.866], [4.271, 6.145, 23.866], [6.196, 3.436, 19.776], [7.77, 9.957, 22.353], [6.021, 2.048, 23.438], [0.184, 7.248, 19.771], [2.548, 0.482, 19.533], [1.357, 10.019, 15.775], [2.462, 0.999, 17.592], [2.522, 2.048, 23.437], [4.241, 9.915, 20.25], [2.52, 5.824, 22.052], [3.453, 8.988, 14.391], [2.542, 9.132, 18.44], [6.904, 0.142, 16.336], [7.771, 0.898, 23.872], [9.523, 7.29, 23.446], [0.771, 8.585, 23.822], [6.023, 7.293, 23.448], [4.341, 4.472, 20.328], [7.766, 8.584, 23.824], [0.914, 6.65, 15.366], [4.318, 2.18, 13.058], [4.332, 9.783, 12.481], [8.278, 3.146, 16.49], [10.305, 8.406, 17.321], [6.33, 1.101, 14.596], [5.588, 7.459, 18.434], [0.383, 2.675, 16.484], [6.714, 6.518, 13.519], [6.627, 8.864, 15.513], [7.738, 9.578, 20.257], [4.283, 5.955, 17.6], [1.419, 4.318, 16.086], [9.836, 0.429, 18.654], [7.203, 7.494, 16.787], [1.261, 2.079, 19.832], [7.522, 6.788, 11.804], [0.504, 0.083, 10.2], [5.418, 5.198, 14.374], [8.812, 0.874, 16.123], [4.033, 2.109, 19.385], [4.407, 2.297, 17.363], [8.824, 6.775, 15.847]]}, "structure_after_r2SCAN": {"cell_angstrom": [10.5, 10.5, 29.0], "elements": "O Si O O O O Si O O O Si O O O Si O O Si O Si O Si O O O Si O Si Si O Si Si O O O O Si O O O O O Si O O O O O Si Si Si Si O O O O O O O O Si O O Si Si Si O O Si O Si O O Hf O Hf Hf Hf Hf O Hf O Hf Hf O O Hf O Hf O Hf O Hf O O Hf O O O Hf O Hf O O O O O O O O O O Hf O O O O O O O O O O O Hf Hf Hf O Hf O O Hf O O O O Hf O Hf O Hf O O O O Pb Pb O O O O O O O Zr Zr O Zr O Zr O Zr O O Zr O", "tags": "0101000010011010010001010111010000100011110111101101010110111110100100111122112212211212121122221111122122211221212221111222122111121211122221211111111111111111111111", "positions_angstrom": [[2.121, 7.28, 5.128], [7.079, 9.183, 9.555], [10.264, 1.556, 7.862], [5.801, 5.727, 16.081], [2.691, 8.242, 7.617], [8.355, 8.876, 6.682], [4.831, 10.38, 6.011], [0.05, 10.174, 5.902], [6.176, 1.393, 11.637], [6.27, 8.581, 8.25], [0.687, 0.964, 6.639], [2.391, 9.257, 11.491], [1.456, 2.379, 9.691], [10.127, 7.461, 5.499], [1.326, 8.101, 11.281], [0.096, 8.623, 7.914], [5.405, 4.219, 6.277], [4.954, 5.078, 10.009], [1.073, 3.748, 7.467], [0.381, 2.865, 8.622], [3.674, 9.359, 5.433], [9.186, 3.831, 10.858], [3.021, 3.514, 5.604], [8.72, 9.0, 9.59], [0.8, 4.905, 5.144], [5.338, 2.747, 11.916], [6.079, 3.762, 12.909], [4.711, 1.7, 14.395], [0.868, 6.426, 5.711], [4.846, 3.513, 10.549], [1.425, 3.586, 5.892], [3.498, 0.993, 8.234], [4.831, 1.484, 5.537], [4.603, 10.494, 7.604], [6.953, 0.323, 9.518], [6.742, 6.724, 6.52], [9.913, 8.779, 6.452], [4.023, 2.496, 7.836], [3.211, 0.667, 9.812], [2.054, 4.175, 11.734], [8.719, 0.343, 11.437], [8.768, 5.302, 11.346], [6.857, 8.356, 6.764], [3.564, 5.822, 10.451], [1.695, 6.804, 12.254], [9.888, 3.873, 9.392], [6.146, 5.72, 10.826], [1.055, 6.288, 7.33], [2.747, 5.596, 11.818], [10.074, 6.723, 16.366], [1.317, 7.613, 8.22], [9.672, 9.759, 10.672], [0.813, 2.128, 5.489], [10.282, 8.57, 11.63], [2.126, 0.716, 7.381], [1.675, 1.538, 12.059], [1.335, 3.426, 14.072], [6.137, 9.443, 5.768], [7.984, 2.752, 10.556], [1.346, 7.41, 9.807], [1.741, 1.001, 10.516], [10.14, 3.18, 12.004], [3.719, 5.794, 13.129], [5.452, 5.758, 6.891], [7.514, 1.223, 10.762], [3.242, 7.932, 6.099], [4.287, 6.706, 6.284], [6.642, 8.457, 10.946], [4.372, 2.923, 6.293], [5.309, 5.519, 8.497], [1.173, 3.043, 12.517], [-0.159, 5.31, 17.245], [4.847, 10.043, 17.396], [2.587, 6.908, 14.626], [2.275, 2.98, 21.656], [4.025, 4.394, 22.142], [9.289, 5.184, 19.166], [9.283, 1.757, 19.717], [4.024, 9.641, 22.155], [5.779, 5.506, 21.862], [5.718, 9.002, 19.094], [9.274, 2.976, 21.66], [0.524, 4.391, 22.142], [1.812, 7.559, 19.668], [7.368, 9.086, 17.682], [2.274, 0.254, 21.859], [9.178, 8.582, 19.051], [4.024, 8.267, 23.627], [0.02, 0.46, 16.609], [7.521, 3.018, 23.614], [2.977, 9.524, 16.287], [7.335, 1.656, 19.844], [9.276, 1.725, 23.244], [2.274, 8.228, 21.672], [4.021, 3.022, 23.613], [0.526, 9.64, 22.155], [3.287, 7.456, 16.397], [3.224, 5.148, 15.546], [0.518, 4.377, 20.035], [2.279, 3.474, 19.529], [2.624, 5.95, 18.82], [7.527, 4.392, 22.145], [0.524, 5.826, 23.673], [7.442, 4.446, 19.996], [4.025, 0.583, 23.672], [5.772, 2.982, 21.658], [5.772, 8.229, 21.672], [2.503, 3.507, 17.448], [3.634, 0.938, 15.355], [0.525, 0.582, 23.674], [0.528, 3.02, 23.612], [4.878, 3.08, 15.244], [2.275, 6.973, 23.251], [5.104, 3.888, 17.862], [7.53, 5.826, 23.675], [9.274, 0.249, 21.864], [5.777, 0.254, 21.861], [9.088, 3.211, 18.396], [8.21, 6.742, 18.465], [6.237, 1.687, 17.261], [0.667, 9.436, 20.073], [9.276, 5.504, 21.857], [9.273, 8.225, 21.67], [4.025, 5.827, 23.671], [5.96, 3.105, 19.579], [7.523, 9.639, 22.157], [5.775, 1.73, 23.242], [-0.041, 6.944, 19.604], [2.302, 0.185, 19.346], [1.122, 9.736, 15.576], [2.197, 0.723, 17.413], [2.276, 1.73, 23.241], [4.0, 9.616, 20.054], [2.274, 5.506, 21.857], [3.313, 8.73, 14.268], [2.296, 8.861, 18.254], [6.705, -0.111, 16.171], [7.525, 0.58, 23.677], [9.276, 6.972, 23.251], [0.525, 8.267, 23.627], [5.777, 6.975, 23.253], [4.093, 4.176, 20.128], [7.52, 8.266, 23.628], [0.758, 6.385, 15.247], [4.169, 2.051, 12.881], [4.384, 9.546, 12.474], [8.06, 2.902, 16.296], [10.101, 8.126, 17.18], [6.026, 0.788, 14.428], [5.385, 7.226, 18.274], [0.167, 2.428, 16.255], [6.516, 6.365, 13.508], [6.437, 8.615, 15.338], [7.512, 9.284, 20.07], [4.125, 5.724, 17.483], [1.214, 4.08, 15.976], [9.617, 0.158, 18.449], [7.046, 7.251, 16.607], [1.016, 1.772, 19.654], [7.393, 6.691, 11.848], [0.491, 0.023, 10.118], [5.247, 4.963, 14.31], [8.594, 0.644, 15.931], [3.784, 1.803, 19.202], [4.17, 2.025, 17.183], [8.653, 6.549, 15.634]]}, "run_times": ["melt and quench of 2 cells with the learned potential PET-MAD, 64 runs (166 atoms): 2,293 to 5,320 s each on 4 vCPUs (AMD EPYC, Intel Xeon).", "r²SCAN relaxation, 128 runs (166 atoms): 128 to 1,080 s each on 16 vCPUs (AMD EPYC, Intel Xeon).", "HSE06 single point, 4 runs (166 atoms): 468 to 737 s each on 16 vCPUs (AMD EPYC, Intel Xeon)."]}